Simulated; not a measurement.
{"title": "HCl breaking the last Si–O back bond of (*O)SiF₃, on α-cristobalite SiO₂(101) with 4.9 single silanols per nm²", "sort": "cleavage of the last back bond", "process": "chemical etching, by neutral molecules or atoms in a vacuum, with no ions, light or solvent", "equation": "(*O)SiF₃ + HCl(g) → *OH + SiClF₃(g)", "notation": "A star marks an atom that is bound to the rest of the solid, a dot a dangling bond, and (g) one molecule or atom in the gas.", "surface": "α-cristobalite SiO₂(101) with 4.9 single silanols per nm². In place of one OH, a further Si atom with F, F and F was bound to the surface through O.", "molecules": ["HCl, hydrogen chloride"], "series": [{"series": "A molecule breaks one of a surface atom's bonds (the proton's relay: none; the surface: α-cristobalite SiO₂(101) with 4.9 single silanols per nm²; the site: 1; the bond: to *O (a back bond); the atom's end groups: F₃; the atom's bonds to the solid: 1; the added atom: Si through O)", "what_changes": "the etchant", "here": "HCl"}, {"series": "A molecule breaks one of a surface atom's bonds (the etchant: HCl; the proton's relay: none; the surface: α-cristobalite SiO₂(101) with 4.9 single silanols per nm²; the site: 1; the bond: to *O (a back bond); the atom's bonds to the solid: 1; the added atom: Si through O)", "what_changes": "the atom's end groups", "here": "F₃"}], "method": {"slab": "The slab was cut from the bulk crystal, with two sheets of tetrahedra. Its lowest layers are held at the bulk's places, and their cut bonds are capped with H. Its top was annealed with the learned potential PET-MAD-S 1.6, and r²SCAN+rVV10 then chose among several forms. For this record DFT relaxed all but the 40 held atoms of the slab's 115 (Si₃₃H₁₅O₆₄F₃), in a periodic cell of 12.86 by 12.86 Å at 99° (1.63 nm²) that is 25 Å high. The cell's sides and the held atoms' places were set beforehand, with our DFT code, another plane-wave PAW code.", "dft": "Plane-wave PAW DFT in VASP 6.6.1, with a cutoff of 500 eV, the Γ point alone, Gaussian smearing of 0.01 eV and a dipole correction. Each gas is one molecule in a box, at the same cutoff. The PAW datasets are VASP's Cl_h, F_GW_new, H_GW, O_GW_new and Si, whose projectors are applied in real space on slabs. Structures were converged on r²SCAN+rVV10's own forces, to 0.03 eV/Å unless a doubt says otherwise, by our optimiser, in which a learned potential only chooses the next point. Each energy is then a single point from a fresh start, with its total moment held at a whole number. Where a closed shell on a slab had orbitals that polarise easily, or a narrow gap, a start with opposed moments was tried too, and a triplet if that won, if the gap was narrow or, in r²SCAN+rVV10, if one atom had filled and empty levels close together. A molecule with a small gap was tried at other total moments. Other methods began from r²SCAN+rVV10's moments, and on a slab kept an open shell's total. The lowest state is given, and that search can miss a lower one. The values in HSE06-D3(BJ), rev-vdW-DF2 and RPBE are such single points on r²SCAN+rVV10's structures, and not those methods' own minima or saddles. RPBE has no dispersion term, so can put a state that dispersion binds, as it does a large adsorbed molecule, far too high. Short launches in RPBE start each run, seed its spins, and print the charges of r²SCAN+rVV10's orbitals, which they then hold still. Their energies and forces, of which VASP can warn, aren't used. HSE06's exact exchange is on VASP's coarser grid (PRECFOCK = Fast), which by an estimate puts about 1% of such cases off by 0.02 to 0.05 eV, or over 10% of a small value.", "search": "Paths were searched with the potential PET-MAD (PET-MAD-S 1.6, learned from r²SCAN without spin), with D3(BJ) added. From 1 choice of reacting atoms it relaxed 166 poses with the bonds half made, tried to climb from 16 of them to saddles, and drove the bonds from 16 other starts, and found 16 paths, repeats included. 5 of the lowest paths were then tried in DFT. The record gives one that runs downhill from the gas if there is one, and otherwise the lowest, preferring those without side reactions. Each saddle has a negative curvature in DFT, and was followed down on both sides. A lower path, or another reaction altogether, may exist. Any barrier between the gas and the path's start wasn't searched for in DFT. Beside those counts, a second search from 28 new starts, with another learned potential, offered DFT two further paths. The lowest product was also sought by a second search, from new starts.", "clusters": "A value “on a cluster” is the slab's in HSE06-D3(BJ), plus the named method's less HSE06-D3(BJ)'s on H4ClF3OSi2, which is cut from each structure around the reacting atoms, with H on its 3 cut bonds. A gas is its own cluster. Those runs are PySCF's, all-electron and scalar-relativistic (X2C), with density fitting and no counterpoise correction. The functionals are in x2c-TZVPPall with added diffuse functions, and the VV10 and rVV10 terms are evaluated on densities that were converged without them. CCSD(T) is on restricted Hartree–Fock orbitals in x2c-TZVPPall, with a frozen core, and without the empty natural orbitals that MP2 and HSE06 hardly fill. MP2 adds those orbitals and the step to x2c-QZVPPall with diffuse functions, without extrapolating. Whatever the cluster leaves out, such as most of a molecule's binding by dispersion, stays the hybrid's. As a test of the cut, the change from r²SCAN+rVV10 to HSE06-D3(BJ) in the barrier differs by 0.00 eV between cluster and slab, or 0% of that value. In six steps of deposition, ωB97M-V's values on a cluster lay a mean 0.07 eV (6%) from its values on the whole slab in our DFT code, mostly binding more, and 0.19 eV (25%) for one adsorption.", "zero_point_terms": "They are harmonic, from the vibrations of 8 atoms at and around the reacting bonds, with all the others held. DFT's are from central differences of 0.03 Å, which soften the turning of an X–H, so that a free H₂'s or HF's reads up to about 200i cm⁻¹. "}, "known_errors": ["Where 17 saddles from the same search were set against experiments, mostly for small molecules on silicon and metals, r²SCAN+rVV10's energy from the gas was off by 0.38 eV on average (70% of their mean size), and too low in 16. Against seven measured activation energies of eliminations from silanes, halodisilanes and germanes in the gas, r²SCAN+rVV10 with zero-point terms was off by 0.18 eV on average (8%), and missed our mark on the changes between like reactions (0.28 eV off, or about 100% of their mean size). On those molecules ωB97M-V (7%) and CCSD(T) (5%) met our marks. The highest step of one atom's removal didn't predict the measured activation energies of eight whole etches of Si and SiO₂, and missed our mark. Three of those, all by halogens or their atoms, had a stage for which no path to a stable product was found, and the other five were off by 0.8 eV on average (about 80%). These checks, and any counts of repeated searches, are from calculations in our DFT code, another code. The quickest 26 of 28 steps that were searched afresh in both codes had the same sort of outcome, though in one a search found only a part of the path. Their r²SCAN+rVV10 barriers and other energies differed by a mean 0.018 eV (under 2%), and by at most 0.05 eV but for two reaction energies (0.13 and 0.28 eV), whose searches probably found different products. The other 2 weren't compared.", "In a random 44 steps with a whole barrier, a harder search from another seed moved that by a mean 0.04 eV (3%), and lowered no highest saddle by over 0.05 eV, but in two it found only a barrier 0.3 or 0.5 eV (5 or 48%) higher. Of eight with a partial or stray path, it lowered one by 1.05 eV (75% of those barriers' mean). Of 11 with no barrier, it gave a saddle in one. ", "Energies are electronic ones, extrapolated to no smearing, with no zero-point, thermal or entropy terms and no spin–orbit coupling. They hold for this slab and coverage, and the slab's size wasn't varied for this case."], "reacting_bonds": {"mechanism_searched": "The reacting Si atom gains Cl, and the O atom from which it parts gains H.", "site_and_mechanism": "directly", "bonds_to_form": ["Si112–Cl116", "O111–H117"], "bonds_to_break": ["Cl116–H117", "Si112–O111"]}, "outcome": "Two saddles were found on the path.", "values": [{"quantity": "barrier", "definition": "The energy of saddle 1 less that of the adsorbed complex. It's the path's largest rise from a minimum to a later saddle. The path itself starts 0.04 eV above the latter, and no barrier between those two was calculated.", "eV": {"r²SCAN+rVV10": 1.19, "CCSD(T) on a cluster": 1.42, "HSE06-D3(BJ)": 1.23, "rev-vdW-DF2": 1.18, "RPBE": 1.3, "ωB97M-V on a cluster": 1.28}, "agreement": "The slab's 3 methods with dispersion span 0.05 eV, or 4% of r²SCAN+rVV10's value.", "zero_point_term_to_add_eV": {"r²SCAN+rVV10": 0.03}}, {"quantity": "saddle's energy from the gas", "definition": "The energy of saddle 1 less that of the reactants apart. It's negative where the saddle lies below the gas's level.", "eV": {"r²SCAN+rVV10": 0.76, "CCSD(T) on a cluster": 1.02, "HSE06-D3(BJ)": 0.82, "rev-vdW-DF2": 0.77, "RPBE": 1.25, "ωB97M-V on a cluster": 0.87}, "agreement": "The slab's 3 methods with dispersion agree on the sign, and span 0.06 eV, or 8% of r²SCAN+rVV10's value. RPBE, without dispersion, has the same sign as r²SCAN+rVV10.", "zero_point_term_to_add_eV": {"r²SCAN+rVV10": 0.09}}, {"quantity": "reverse barrier", "definition": "The energy of saddle 1 less that of the path's end. It's the largest such rise on the way back from the path's end.", "eV": {"r²SCAN+rVV10": 0.6, "CCSD(T) on a cluster": 0.71, "HSE06-D3(BJ)": 0.62, "rev-vdW-DF2": 0.62, "RPBE": 0.91, "ωB97M-V on a cluster": 0.64}, "agreement": "The slab's 3 methods with dispersion span 0.02 eV, or 3% of r²SCAN+rVV10's value.", "zero_point_term_to_add_eV": {"r²SCAN+rVV10": -0.02}}, {"quantity": "adsorption energy", "definition": "The energy of the adsorbed complex less that of the reactants apart. It's negative where the gas binds, before it reacts. Only places near the reacting sites were searched.", "eV": {"r²SCAN+rVV10": -0.43, "CCSD(T) on a cluster": -0.4, "HSE06-D3(BJ)": -0.42, "rev-vdW-DF2": -0.4, "RPBE": -0.05, "ωB97M-V on a cluster": -0.41}, "agreement": "The slab's 3 methods with dispersion agree on the sign, and span 0.03 eV, or 7% of r²SCAN+rVV10's value. RPBE, without dispersion, has the same sign as r²SCAN+rVV10.", "zero_point_term_to_add_eV": {"r²SCAN+rVV10": 0.06}}, {"quantity": "reaction energy", "definition": "The energy of the products apart less that of the reactants apart. It's negative where the step releases energy. The surface after was relaxed from this path's end, and may not be in its lowest form.", "eV": {"r²SCAN+rVV10": 0.52, "CCSD(T) on a cluster": 0.64, "HSE06-D3(BJ)": 0.53, "rev-vdW-DF2": 0.42, "RPBE": 0.22, "ωB97M-V on a cluster": 0.57}, "agreement": "The slab's 3 methods with dispersion agree on the sign, and span 0.11 eV, or 21% of r²SCAN+rVV10's value. RPBE, without dispersion, has the same sign as r²SCAN+rVV10.", "zero_point_term_to_add_eV": {"r²SCAN+rVV10": 0.1}}, {"quantity": "reaction energy before anything leaves", "definition": "The energy of the path's end less that of the reactants apart.", "eV": {"r²SCAN+rVV10": 0.16, "CCSD(T) on a cluster": 0.31, "HSE06-D3(BJ)": 0.2, "rev-vdW-DF2": 0.15, "RPBE": 0.35, "ωB97M-V on a cluster": 0.23}, "agreement": "The slab's 3 methods with dispersion agree on the sign, and span 0.05 eV, or 31% of r²SCAN+rVV10's value. RPBE, without dispersion, has the same sign as r²SCAN+rVV10.", "zero_point_term_to_add_eV": {"r²SCAN+rVV10": 0.11}}, {"quantity": "desorption energy of what leaves", "definition": "The energy of the products apart less that of the path's end. It includes the surface's relaxation afterwards, and no barrier to it was searched for.", "eV": {"r²SCAN+rVV10": 0.36, "CCSD(T) on a cluster": 0.33, "HSE06-D3(BJ)": 0.34, "rev-vdW-DF2": 0.27, "RPBE": -0.13, "ωB97M-V on a cluster": 0.35}, "agreement": "The slab's 3 methods with dispersion agree on the sign, and span 0.09 eV, or 25% of r²SCAN+rVV10's value. RPBE, without dispersion, has the opposite sign to r²SCAN+rVV10.", "zero_point_term_to_add_eV": {"r²SCAN+rVV10": -0.01}}], "rate_constants": {"about": "log₁₀ of rates in s⁻¹ over one saddle at one site, by harmonic transition-state theory. Each takes its method's energies, and r²SCAN+rVV10's quantum vibrations of the atoms that the zero-point terms cover, with those under 50 cm⁻¹ raised to that. The spread is that of the methods with dispersion. It isn't the whole error, since tunnelling, other paths, anharmonic motion and the other atoms' entropy are left out. None is given where a barrier is too low for the theory, or from a molecule that the method binds by under 3kT. They haven't been checked against measurements, and aren't rates of growth or etching.", "tables": [{"of": "From the gas over saddle 1. It's for a free site and an ideal gas at 1 Torr, and holds while adsorbed molecules mostly desorb again. None is given where they would mostly fill the site.", "rates": [{"celsius": 25, "log10_per_second": {"r²SCAN+rVV10": -12.0, "CCSD(T) on a cluster": -16.4, "HSE06-D3(BJ)": -13.0, "rev-vdW-DF2": -12.2, "RPBE": -20.4, "ωB97M-V on a cluster": -13.9}, "spread_in_decades": 4.4}, {"celsius": 250, "log10_per_second": {"r²SCAN+rVV10": -6.0, "CCSD(T) on a cluster": -8.5, "HSE06-D3(BJ)": -6.6, "rev-vdW-DF2": -6.2, "RPBE": -10.8, "ωB97M-V on a cluster": -7.1}, "spread_in_decades": 2.5}, {"celsius": 600, "log10_per_second": {"r²SCAN+rVV10": -2.8, "CCSD(T) on a cluster": -4.2, "HSE06-D3(BJ)": -3.1, "rev-vdW-DF2": -2.8, "RPBE": -5.6, "ωB97M-V on a cluster": -3.4}, "spread_in_decades": 1.4}]}, {"of": "From the adsorbed complex over saddle 1. The molecule can desorb instead, so this doesn't rank gases by how readily they react.", "rates": [{"celsius": 25, "log10_per_second": {"r²SCAN+rVV10": -8.9, "CCSD(T) on a cluster": -12.7, "HSE06-D3(BJ)": -9.5, "rev-vdW-DF2": -8.6, "RPBE": null, "ωB97M-V on a cluster": -10.4}, "spread_in_decades": 4.1}, {"celsius": 250, "log10_per_second": {"r²SCAN+rVV10": 0.0, "CCSD(T) on a cluster": -2.2, "HSE06-D3(BJ)": -0.4, "rev-vdW-DF2": 0.1, "RPBE": null, "ωB97M-V on a cluster": -0.9}, "spread_in_decades": 2.3}, {"celsius": 600, "log10_per_second": {"r²SCAN+rVV10": 4.6, "CCSD(T) on a cluster": 3.3, "HSE06-D3(BJ)": 4.4, "rev-vdW-DF2": 4.7, "RPBE": null, "ωB97M-V on a cluster": 4.1}, "spread_in_decades": 1.4}]}, {"of": "Backwards from the path's end over saddle 1. The molecule can desorb instead, so this doesn't rank gases by how readily they react.", "rates": [{"celsius": 25, "log10_per_second": {"r²SCAN+rVV10": 1.8, "CCSD(T) on a cluster": -0.1, "HSE06-D3(BJ)": 1.4, "rev-vdW-DF2": 1.4, "RPBE": null, "ωB97M-V on a cluster": 1.1}, "spread_in_decades": 1.9}, {"celsius": 250, "log10_per_second": {"r²SCAN+rVV10": 5.8, "CCSD(T) on a cluster": 4.7, "HSE06-D3(BJ)": 5.6, "rev-vdW-DF2": 5.6, "RPBE": null, "ωB97M-V on a cluster": 5.4}, "spread_in_decades": 1.1}, {"celsius": 600, "log10_per_second": {"r²SCAN+rVV10": 7.9, "CCSD(T) on a cluster": 7.3, "HSE06-D3(BJ)": 7.8, "rev-vdW-DF2": 7.8, "RPBE": null, "ωB97M-V on a cluster": 7.7}, "spread_in_decades": 0.6}]}]}, "notes": ["A separate search over sites and conformers found no product of this equation alone that lies more than 0.05 eV below this path's."], "states": {"about": "All of these are r²SCAN+rVV10's, unless a key names another method. An atom's number is its place in the cell, and a bonded neighbour is any atom within about 1.3 times the sum of the covalent radii, which at a saddle can be a mere contact. Energies count from the surface before the step, with any arriving gas far away. An imaginary wavenumber is from DFT's curvature along a direction that the optimiser's model gave, so its size is roughly a lower limit. Stiff vibrations are the harmonic ones above 1300 cm⁻¹, of the atoms around the reacting bonds alone. A slab's gap and edges are those of the whole thin slab at its k-points, surface states and underside included, so they aren't the material's own. Where a molecule has no bound empty level, its LUMO is a state of its box. The dipole is the whole cell's, and is positive where its positive end is on top. Bader's charges are from VASP's smooth valence density, in basins that critic2 found, and in tests lay up to 0.23 e from those of our DFT code (about 6% of Si's, and 10% of H's). ", "in_order": [{"state": "the surface before the step", "is": "a minimum", "lengths_Å": {"Si112–O111": 1.59}, "bonded_neighbours_Å": {"O111": "Si112 1.59, Si81 1.63", "Si112": "F113 1.56, F115 1.57, F114 1.58, O111 1.59"}, "bader_charges_e": {"O111": -1.62, "Si112": 3.28}, "gap_eV": {"r²SCAN+rVV10": 6.68, "HSE06-D3(BJ)": 7.75}, "band_edges_from_the_vacuum_eV": {"r²SCAN+rVV10": {"highest_filled": -8.28, "lowest_empty": -1.6}, "HSE06-D3(BJ)": {"highest_filled": -9.2, "lowest_empty": -1.45}}, "dipole_e_Å": -0.12, "angles_deg": {"Si112–O111–Si81": 144}}, {"state": "the arriving gas", "is": "a molecule of HCl", "lengths_Å": {"Cl116–H117": 1.28}, "stiff_vibrations_per_cm": [2979], "bonded_neighbours_Å": {"Cl116": "H117 1.28", "H117": "Cl116 1.28"}, "bader_charges_e": {"Cl116": -0.3, "H117": 0.3}, "homo_lumo_gap_eV": {"r²SCAN+rVV10": 7.79, "HSE06-D3(BJ)": 8.3}}, {"state": "the adsorbed complex", "is": "a minimum off the path, the lowest that was found with the gas whole, which may lie at another site", "energy_eV": -0.43, "lengths_Å": {"Cl116–H117": 1.32, "H117–O97": 1.73, "Cl116–H102": 2.3}, "stiff_vibrations_per_cm": [2427], "bonded_neighbours_Å": {"O97": "H101 0.97, Si73 1.64", "H102": "O98 0.97", "Cl116": "H117 1.32", "H117": "Cl116 1.32"}, "bader_charges_e": {"O97": -1.48, "H102": 0.66, "Cl116": -0.42, "H117": 0.41, "sum over the atoms from the gas": 0.0}, "gap_eV": {"r²SCAN+rVV10": 6.67, "HSE06-D3(BJ)": 7.59}, "dipole_e_Å": -0.33}, {"state": "the path's start", "is": "a minimum", "energy_eV": -0.39, "lengths_Å": {"Si112–Cl116": 3.69, "O111–H117": 3.28, "Cl116–H117": 1.32, "Si112–O111": 1.6}}, {"state": "saddle 1", "is": "a saddle", "energy_eV": 0.76, "lengths_Å": {"Si112–Cl116": 2.62, "O111–H117": 1.04, "Cl116–H117": 1.87, "Si112–O111": 1.72}, "angles_deg": {"H117–Cl116–Si112": 55, "O111–Si112–Cl116": 73, "Cl116–H117–O111": 131, "Si112–O111–H117": 101}, "stiff_vibrations_per_cm": [2592], "bonded_neighbours_Å": {"O111": "H117 1.04, Si112 1.72, Si81 1.73", "Si112": "F113 1.56, F115 1.58, F114 1.58, O111 1.72, Cl116 2.62", "Cl116": "Si112 2.62", "H117": "O111 1.04"}, "bader_charges_e": {"O111": -1.57, "Si112": 3.24, "Cl116": -0.69, "H117": 0.69}, "gap_eV": {"r²SCAN+rVV10": 6.29, "HSE06-D3(BJ)": 7.15}, "dipole_e_Å": -0.41}, {"state": "intermediate 1", "is": "a minimum", "energy_eV": 0.52, "lengths_Å": {"Si112–Cl116": 2.19, "O111–H117": 0.99, "Cl116–H117": 2.46, "Si112–O111": 1.82}}, {"state": "saddle 2", "is": "a saddle", "energy_eV": 0.67, "lengths_Å": {"Si112–Cl116": 2.13, "O111–H117": 0.99, "Cl116–H117": 2.44, "Si112–O111": 1.86}, "angles_deg": {"H117–Cl116–Si112": 65, "O111–Si112–Cl116": 85, "Cl116–H117–O111": 94, "Si112–O111–H117": 117}, "stiff_vibrations_per_cm": [3389], "bonded_neighbours_Å": {"O111": "H117 0.99, Si81 1.71, Si112 1.86", "Si112": "F113 1.59, F115 1.61, F114 1.63, O111 1.86, Cl116 2.13", "Cl116": "Si112 2.13", "H117": "O111 0.99"}, "bader_charges_e": {"O111": -1.56, "Si112": 3.22, "Cl116": -0.74, "H117": 0.73}, "gap_eV": {"r²SCAN+rVV10": 6.44, "HSE06-D3(BJ)": 7.37}, "dipole_e_Å": -0.51}, {"state": "the path's end", "is": "a minimum", "energy_eV": 0.16, "lengths_Å": {"Si112–Cl116": 1.99, "O111–H117": 0.97, "Cl116–H117": 3.78, "Si112–O111": 3.25}, "stiff_vibrations_per_cm": [3763], "bonded_neighbours_Å": {"O111": "H117 0.97, Si81 1.63", "Si112": "F114 1.56, F113 1.56, F115 1.58, Cl116 1.99", "Cl116": "Si112 1.99", "H117": "O111 0.97"}, "bader_charges_e": {"O111": -1.49, "Si112": 3.21, "Cl116": -0.72, "H117": 0.69}, "gap_eV": {"r²SCAN+rVV10": 6.67, "HSE06-D3(BJ)": 7.7}, "dipole_e_Å": 0.0}, {"state": "the surface after the step", "is": "a minimum", "lengths_Å": {"O111–H117": 0.97}, "stiff_vibrations_per_cm": [3764], "bonded_neighbours_Å": {"O111": "H117 0.97, Si81 1.63", "H117": "O111 0.97"}, "bader_charges_e": {"O111": -1.48, "H117": 0.68}, "gap_eV": {"r²SCAN+rVV10": 6.71, "HSE06-D3(BJ)": 7.76}, "band_edges_from_the_vacuum_eV": {"r²SCAN+rVV10": {"highest_filled": -8.32, "lowest_empty": -1.6}, "HSE06-D3(BJ)": {"highest_filled": -9.21, "lowest_empty": -1.45}}, "dipole_e_Å": -0.11}, {"state": "the leaving gas", "is": "a molecule of SiClF₃", "lengths_Å": {"Si112–Cl116": 2.0}, "bonded_neighbours_Å": {"Si112": "F115 1.57, F113 1.57, F114 1.57, Cl116 2.00", "Cl116": "Si112 2.00"}, "bader_charges_e": {"Si112": 3.22, "Cl116": -0.74}, "homo_lumo_gap_eV": {"r²SCAN+rVV10": 8.68, "HSE06-D3(BJ)": 9.22}}]}, "structures": {"about": "Positions in Å of the reacting groups and the atoms that hold them, with the vacuum along +z. The minima and saddles are r²SCAN+rVV10's. The slab is periodic in its plane, so two bonded atoms may be printed a cell apart.", "the path's start": "Si81 5.08 12.32 12.77; O111 4.90 11.72 14.28; Si112 4.56 12.34 15.71; F113 4.98 11.36 16.85; F114 5.30 13.70 15.93; F115 3.02 12.64 15.84; Cl116 2.84 9.07 15.69; H117 3.80 8.69 14.88", "saddle 1": "Si81 5.14 12.28 12.67; O111 4.89 11.64 14.26; Si112 4.33 12.44 15.67; F113 5.07 12.07 16.99; F114 4.94 13.84 15.27; F115 2.80 12.81 15.77; Cl116 3.43 9.98 15.76; H117 4.50 10.68 14.40", "saddle 2": "Si81 5.14 12.22 12.71; O111 4.93 11.35 14.18; Si112 4.33 12.09 15.77; F113 4.80 12.57 17.21; F114 4.85 13.45 15.05; F115 2.76 12.34 15.54; Cl116 4.22 10.06 16.42; H117 4.94 10.37 14.12", "the path's end": "Si81 5.01 12.25 12.74; O111 4.70 11.56 14.18; Si112 3.98 14.00 16.21; F113 3.42 15.21 17.03; F114 4.65 14.55 14.91; F115 2.73 13.12 15.78; Cl116 5.25 12.94 17.31; H117 5.02 10.65 14.31"}, "run_times": ["relaxations with the learned potential PET-MAD and D3(BJ) (115 atoms): 180 s on 8 vCPUs (Intel Xeon).", "search for the step's paths with the learned potential PET-MAD and D3(BJ) (117 atoms): 4,280 s on 16 vCPUs (AMD EPYC).", "starts for a second search with the learned potential PET-MAD and D3(BJ) (117 atoms): 420 s on 8 vCPUs (AMD EPYC).", "searches for saddles and their ends with a learned potential, and not DFT (117 atoms): 128 s on one shared H100.", "single points on a second search's paths with the learned potential PET-MAD and D3(BJ) (117 atoms): 249 s on 4 vCPUs (AMD EPYC).", "search for the lowest product with the learned potential PET-MAD and D3(BJ) (117 atoms): 283 s on 16 vCPUs (Intel Xeon).", "first guesses at the step's saddles with the learned potential PET-MAD and D3(BJ) (117 atoms): 530 s on 16 vCPUs (AMD EPYC).", "relaxations with a learned potential, and not DFT (112 atoms): 24 s on one shared H100.", "checks of the proposed structures with the learned potential PET-MAD and D3(BJ) (117 atoms): 48 s on 8 vCPUs (AMD EPYC).", "single points of a molecule or a capped cluster in HSE06-D3(BJ), ωB97M-V, r²SCAN+rVV10, in a triple-zeta basis, in PySCF, 8 runs (2 to 11 atoms): 6 to 72 s each on 8 vCPUs (AMD EPYC, Intel Xeon).", "CCSD(T) of a molecule or a capped cluster in a triple-zeta basis, with MP2 in a quadruple-zeta one, in PySCF, 4 runs (2 to 9 atoms): 8 to 67 s each on 8 vCPUs (AMD EPYC).", "CCSD(T) of a molecule or a capped cluster in a triple-zeta basis, with MP2 in a quadruple-zeta one, in PySCF, 4 runs (11 atoms): 178 to 205 s each on 16 vCPUs (AMD EPYC)."]}